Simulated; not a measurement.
{"formula": "Mg2NiBr6", "space_group": "C2/m", "property": "orbital make-up of the electronic states", "method": {"name": "r²SCAN+U+rVV10 (U = 2.4 eV on Ni), with Löwdin's projections of the states", "program": "our DFT code", "known_error": "In our tests on eleven compounds of Cr to Ni, VASP's U, which acts on other orbitals than our DFT code's, gave the d states 1 to 9 points more of the valence edge, in one made the lowest empty state another band's, and moved the d states' centre up by up to 0.4 eV and the anion's p down by up to 0.6 in the five where those were compared, while another choice of orbitals often changes a share by 10 to 60% of itself."}, "notes": ["Our DFT code projects the states on free atoms' orbitals, made orthogonal by Löwdin's method, and our own script averages over energy, so counts and shares are approximate.", "A shell's centre is the mean energy of the middle 80% of its filled states, over all its element's atoms, and its marks are the means around their 10% and 90% points. Its count includes its share of the bonds, so a formally empty shell has one too.", "Energies are from the valence-band top, and states are counted down to −12 eV, or −17 for Br 4p. A shell may have gaps between its marks, so its centre is a mean and needn't be a level. Weight in a distant band can pull a mark far out, and the centre too.", "The U lowers the filled states of the shell that it acts on and raises the empty ones, so these figures depend on its size.", "The shares of the highest filled and the lowest empty state are means over any states that are degenerate with them. Those within 0.3 eV can differ, since a flatter band nearby can outweigh that state.", "The rest of the states lies in shells that aren't named, such as most elements' outer s, or in no orbital, as between the atoms. Most metals' empty p shells aren't projected on, so their neighbours' counts and shares take in part of that weight.", "These states are calculated without spin–orbit coupling, which would split Br 4p.", "The remaining notes are on the crystal's structure and ground state.", "In our tests on five chlorides and bromides, the gap in r²SCAN with a U was up to 1.5 eV too narrow.", "r²SCAN+U+rVV10 can choose the wrong magnetic order, or give one to a crystal that really has none."], "values": {"filled_shells": {"Ni 3d": {"electrons_per_atom": 8.3, "centre_eV": -3.27, "lower_mark_eV": -5.0, "upper_mark_eV": -1.5}, "Br 4p": {"electrons_per_atom": 5.6, "centre_eV": -1.77, "lower_mark_eV": -3.6, "upper_mark_eV": -0.5}}, "shares_within_0.3_eV_of_the_valence_band_top_percent": {"Br 4p": 91, "Ni 3d": 8, "the rest": 1}, "shares_within_0.3_eV_of_the_conduction_band_bottom_percent": {"Ni 3d": 79, "Br 4p": 19, "the rest": 2}, "shares_of_the_highest_filled_state_percent": {"Br 4p": 91, "Ni 3d": 9}, "shares_of_the_lowest_empty_state_percent": {"Ni 3d": 81, "Br 4p": 16, "the rest": 3}}, "structure": {"cell": {"a": 14.078, "b": 3.767, "c": 9.034, "beta": 106.07}, "sites": [["Mg", "4i", 0.3342, 0, 0.6692], ["Ni", "2a", 0, 0, 0], ["Br", "4i", 0.0287, 0, 0.2937], ["Br", "4i", 0.3033, 0, 0.3639], ["Br", "4i", 0.3706, 0, 0.9735]], "relaxed_in": "r²SCAN+U+rVV10 (U = 2.4 eV on Ni)", "starting_structure": "a calculated one from the Alexandria database"}, "ground_state": {"method": "r²SCAN+U+rVV10", "program": "our DFT code", "energy_above_hull_meV_per_atom": 7, "magnetic_order": "antiferromagnetic"}, "run_times": {"this_property": ["Our DFT code, r²SCAN+U+rVV10 single point with density of states (18 atoms, 7×7×7 k-mesh, 15×15×15 k-mesh for the density of states, spin-polarised): 13 min on 16 vCPUs (Intel Xeon)."]}}